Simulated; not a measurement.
{"formula": "MgAg4Ga", "space_group": "P4/mmm", "property": "plasma frequency and Fermi velocity", "method": {"name": "r²SCAN", "program": "The DFT code and BoltzTraP2 26.3.1", "known_error": "In our tests on 28 metals, its plasma frequencies missed the measured ones by 13% in the median and were mostly too high, most of all in the magnets Fe and FeSn, at 1.7 and 2.6 times the measured."}, "notes": ["BoltzTraP2 interpolated the bands from 462 irreducible k-points. The sums over the Fermi surface are at 300 K, without spin–orbit coupling. The plasma frequency is Drude's, unscreened. All electrons are taken to have one mean free path λ, which isn't calculated. Correlations that make electrons heavier are left out."], "caution": "The crystal's structure or ground state is in some doubt; see the notes after the results.", "structure": {"cell": {"a": 3.06, "c": 11.124}, "sites": [["Mg", "1a", 0, 0, 0], ["Ag", "2g", 0, 0, 0.3401], ["Ag", "2h", 0.5, 0.5, 0.1675], ["Ga", "1d", 0.5, 0.5, 0.5]], "relaxed_in": "r²SCAN", "starting_structure": "a calculated one from the Alexandria database"}, "values": {"plasma_frequency_eV": 7.64, "rms_fermi_velocity_1e5_m_per_s": 12.2, "resistivity_times_mean_free_path_1e-16_ohm_m2": 10.8, "lowest_plasma_frequency_eV": 7.58, "highest_plasma_frequency_eV": 7.75, "resistivity_times_mean_free_path_along_best_axis_1e-16_ohm_m2": 10.5, "resistivity_times_mean_free_path_along_worst_axis_1e-16_ohm_m2": 11.4}, "ground_state": {"method": "r²SCAN", "program": "dft", "energy_above_hull_meV_per_atom": 54, "magnetic_order": "none"}, "notes_on_the_results": {"notes": ["The plasma frequency is 7.58 eV in the ab plane and 7.75 along c, with a root mean square of 7.64. On their own k-mesh, these sums have 0.26 states per eV and atom at the Fermi level.", "The resistivity times λ is 10.5 × 10⁻¹⁶ Ω m² in the ab plane and 11.4 along c, with a harmonic mean of 10.8.", "The remaining notes are on the crystal's structure and ground state.", "Started from a learned potential's guess instead, DFT relaxes the crystal into another form, with space group P4/mmm and 17.31 Å³ per atom, which is 15 meV per atom lower, and which the energy above the hull doesn't count."]}, "run_times": {"this_property": ["r²SCAN single point with band energies, 4 runs (6 atoms, 486 k-points): from 9 s (bands at 84 k-points) to 20 s (bands at 320 k-points) on 4 vCPUs (AMD EPYC), summing to 58 s.", "r²SCAN single point with band energies (6 atoms, 486 k-points, bands at 462 k-points): 9 s on 16 vCPUs (AMD EPYC).", "BoltzTraP2, band interpolation and Boltzmann transport, 3 runs (6 atoms, 4 bands): from 8 s (84 irreducible k-points) to 11 s (462 irreducible k-points) on 4 vCPUs (AMD EPYC), summing to 27 s.", "Together these used 8.1 vCPU-minutes."]}}